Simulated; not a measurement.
{"formula": "Ti3V2As3", "space_group": "P6_3/mcm", "property": "electric field gradients and quadrupole couplings", "method": {"name": "r²SCAN", "program": "dft", "known_error": "In our tests on 74 crystals, none a known magnet or with a U, 83 quadrupole couplings lay typically 10% from the measured ones, but small ones can be far off, and in four salts with nearly degenerate d orbitals Fe's Mössbauer splittings were mostly 1.6 to 3 times too large."}, "notes": ["The gradients are for atoms at rest. Vzz is the tensor's principal value of largest size. A coupling is the size of eQVzz/h, for the isotope's tabulated quadrupole moment Q (Stone, IAEA, INDC(NDS)-0833, 2021).", "The gradients are those of the magnetic state, whose order, uneven filling of the orbitals or slight distortion can give a site a gradient or an asymmetry that the structure's symmetry forbids. Where it makes a site's atoms differ, the largest is given. An NQR line leaves out the hyperfine field of that order, which would split it."], "caution": "Some of these results are doubtful; see the notes after them.", "structure": {"cell": {"a": 7.397, "c": 5.046}, "sites": [["Ti", "6g", 0.258, 0, 0.25], ["V", "4d", "1/3", "2/3", 0], ["As", "6g", 0.6145, 0, 0.25]], "relaxed_in": "r²SCAN", "starting_structure": "a calculated one from the Alexandria database"}, "values": {"sites": {"Ti": {"Vzz_1e21_V_per_m2": -1.74, "asymmetry": 0.13, "isotope": "49Ti", "quadrupole_coupling_size_MHz": 10.4, "highest_NQR_line_MHz": 2.22}, "V": {"Vzz_1e21_V_per_m2": -2.25, "asymmetry": 0.0, "isotope": "51V", "quadrupole_coupling_size_MHz": 2.83, "highest_NQR_line_MHz": 0.606}, "As": {"Vzz_1e21_V_per_m2": 5.48, "asymmetry": 0.31, "Vzz_axis": "along c", "isotope": "75As", "quadrupole_coupling_size_MHz": 41.2, "highest_NQR_line_MHz": 20.9}}}, "ground_state": {"method": "r²SCAN", "program": "dft", "energy_above_hull_meV_per_atom": 111, "magnetic_order": "ferrimagnetic", "kind_of_order_is_decided_in_this_method": false}, "notes_on_the_results": {"notes": ["By Löwdin's projections, As's p orbital along the axis of Vzz holds 1.26 electrons, and the two across it 1.32 each on average. These counts move charge from anions to cations, so they compare only between sites with like neighbours, and to about 0.03 electron. In our tests an imbalance of under 0.2 electron followed the gradient poorly.", "At Ti and V, a coarser mesh of k-points may change the gradient by up to a quarter, or by 0.04 × 10²¹ V/m² where it is small.", "The remaining notes are on the crystal's structure and ground state.", "The magnetic order is undecided, since the lowest states are too close to rank with confidence. DFT often gives a metal weak moments that the real one lacks, so this one's may not be real."]}, "run_times": {"this_property": ["r²SCAN single point with electric field gradients, 2 runs (16 atoms, spin-polarised): 32 s (1,053 k-points) and 47 s (490 k-points) on 16 vCPUs.", "r²SCAN single point (16 atoms, 490 k-points, spin-polarised): 46 s on 16 vCPUs (Intel Xeon).", "Together these used 33 vCPU-minutes."]}}